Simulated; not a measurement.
{"formula": "Ta5Cu", "space_group": "C2/m", "property": "relaxed structure and formation energy", "method": {"name": "r²SCAN", "program": "dft", "known_error": "On alloys and other crystals with few anions or none in our tests, it missed measured formation enthalpies by 0.05 eV per atom and volumes by 1.5% on average. Its competing phases and elements may have used any of our builds. Put on one zero, their energies agreed within 0.13 meV per atom in nine of ten, but about one magnetic run in fifty ended in another state."}, "notes": ["A learned potential took the relaxation's first steps, and DFT finished it. No distortion of lower symmetry was looked for, except any that an order of spins or orbitals brings, so the crystal may be unstable against one.", "The values with spin–orbit coupling rest on a further run, with no atom moved. All the others leave it out.", "The hull is built from a list of measured and predicted phases of these elements, in the same method. Most of those were relaxed by a learned potential and then loosely by DFT, which in a few left the potential's cell as it was.", "In our tests the cohesive energies of 22 transition metals missed by 0.4 eV per atom on average, and a compound carries its elements' errors in proportion.", "The states at the Fermi level are averaged over about 0.1 eV.", "A label such as Ta1 counts that element's sites, in the structure's order.", "The formation energy is relative to bcc Ta and fcc Cu.", "Our list of phases has no other structure of this formula, so none was compared."], "structure": {"cell": {"a": 10.248, "b": 3.403, "c": 6.19, "beta": 108.04}, "sites": [["Ta", "2a", 0, 0, 0], ["Ta", "4i", 0.3361, 0, 0.1721], ["Ta", "4i", 0.3386, 0, 0.6666], ["Cu", "2c", 0, 0, 0.5]], "relaxed_in": "r²SCAN", "before_relaxation": {"source": "a calculated one from the Alexandria database", "space_group": "C2/m", "cell": {"a": 10.283, "b": 3.424, "c": 6.243, "beta": 108.01}, "sites": [["Ta", "2a", 0, 0, 0], ["Ta", "4i", 0.3358, 0, 0.1712], ["Ta", "4i", 0.3382, 0, 0.6663], ["Cu", "2c", 0, 0, 0.5]]}}, "values": {"formation_energy_eV_per_atom": 0.071, "energy_above_hull_meV_per_atom": 79, "cohesive_energy_eV_per_atom": 7.21, "band_gap_eV": 0.0, "states_at_fermi_level_per_eV_per_atom": 0.79, "unenhanced_sommerfeld_coefficient_mJ_per_K2_per_mol_of_atoms": 1.85, "density_g_per_cm3": 15.67, "volume_Å3_per_atom": 17.11, "magnetic_order": "none", "formation_energy_with_spin_orbit_eV_per_atom": 0.07, "band_gap_with_spin_orbit_eV": 0.0, "states_at_fermi_level_with_spin_orbit_per_eV_per_atom": 0.81, "dimensions_of_bonding": 3, "is_polar": false, "nearest_neighbours_Å": {"Ta–Cu": 2.78, "Ta–Ta": 2.79}, "neighbours": {"Ta1": "12 Ta (8 at 2.79 to 2.82 and 4 at 3.27 to 3.40 Å) and 2 Cu at 3.10 Å", "Ta2": "2 Cu at 2.78 Å and 12 Ta at 2.82 to 3.40 Å", "Ta3": "3 Cu (2 at 2.78 and 1 at 3.30 Å) and 11 Ta at 2.79 to 3.40 Å", "Cu": "12 Ta (8 at 2.78, 2 at 3.10 and 2 at 3.30 Å)"}, "shortest_distances_of_other_pairs_Å": {"Cu–Cu": 3.4}, "lowest_mixture_of_other_formulas": [{"formula": "Ta", "space_group": "P-42_1m", "share_of_atoms": 0.833, "formation_energy_eV_per_atom": -0.01, "lies_below_the_elements_reference": true, "structure_is_from": "the Materials Project"}, {"formula": "Cu", "share_of_atoms": 0.167}], "energy_above_that_mixture_meV_per_atom": 79}, "notes_on_the_results": {"notes": ["No lower state came from starting with parallel or opposed spins."]}, "run_times": {"relaxation_and_ground_state": ["The learned potential PET-MAD, first guess at the structure, which DFT may not use (6 atoms): 16 s on 4 vCPUs (AMD EPYC).", "r²SCAN single point, 11 runs: from 5 s (6 atoms, 300 k-points, light settings) to 49 s (6 atoms, 972 k-points) on 4 vCPUs, summing to 3.0 min.", "r²SCAN relaxation (6 atoms, 432 k-points, 6 steps): 17 s on 4 vCPUs (AMD EPYC 9R45).", "r²SCAN relaxation (6 atoms, 972 k-points, 5 steps): 12 s on 16 vCPUs (AMD EPYC).", "r²SCAN single point with band energies (6 atoms, 525 k-points, bands at 577 k-points): 34 s on 4 vCPUs (Intel Xeon 6975P-C).", "r²SCAN single point with density of states (6 atoms, 225 k-points, 1,800-point k-mesh for the density of states): 6 s on 16 vCPUs (AMD EPYC).", "r²SCAN+SOC single point with density of states (6 atoms, 225 k-points, 1,800-point k-mesh for the density of states): 28 s on 16 vCPUs (AMD EPYC).", "Together these used 29 vCPU-minutes."]}}